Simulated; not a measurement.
{"formula": "CaY2S4", "space_group": "Cmcm", "property": "refractive index and optical absorption", "method": {"name": "r²SCAN by independent particles, moved to HSE06's gap, without excitons, local fields, phonons or spin–orbit coupling", "program": "dft", "known_error": "In our tests on 54 crystals with direct gaps over 1.2 eV, it missed the refractive index measured below the gap by 3% on average, while Abbe numbers were about a quarter too high, and absorption near the edge was often only half the measured."}, "notes": ["The onsets share the error of HSE06's gap. In our tests on 150 semiconductors to which it gave 1 to 4 eV, HSE06 missed the measured gap by 0.3 eV on average, and was up to about 1 eV too narrow in ionic ones.", "Coordinates of k are in the reciprocal axes of the conventional cell.", "The remaining notes are on the crystal's structure and ground state.", "The gap in r²SCAN is typically 20 to 30% too narrow, by our tests."], "caution": "The crystal's structure or ground state is in some doubt; see the notes after the results.", "structure": {"cell": {"a": 3.897, "b": 12.9, "c": 13.263}, "sites": [["Ca", "4c", 0, 0.1137, 0.25], ["Y", "8f", 0, 0.3662, 0.0715], ["S", "4a", 0, 0, 0], ["S", "4c", 0, 0.4611, 0.25], ["S", "8f", 0, 0.2727, 0.6177]], "relaxed_in": "r²SCAN", "starting_structure": "a calculated one from the Alexandria database"}, "values": {"refractive_index_at_long_wavelengths": 2.35, "electronic_permittivity": 5.52, "refractive_index_at_589_nm": 2.48, "refractive_index_at_589_nm_by_polarisation": {"along a": 2.51, "along b": 2.5, "along c": 2.44}, "birefringence_at_long_wavelengths": 0.047, "birefringence_at_589_nm": 0.069, "abbe_number": null, "onset_of_direct_absorption_at_1_per_μm_eV": 2.94, "onset_above_band_gap_eV": 0.71, "onset_of_direct_absorption_at_10_per_μm_eV": 3.57, "direct_absorption_at_589_nm_per_μm": 0, "efficiency_of_an_ideal_solar_cell_0.5_μm_thick_by_direct_absorption_percent": 4.6}, "ground_state": {"method": "r²SCAN", "program": "dft", "energy_above_hull_meV_per_atom": 15, "magnetic_order": "none"}, "notes_on_the_results": {"notes": ["Every transition is moved up by 0.55 eV, which makes the least direct gap 2.58 eV, as in HSE06. The band gap in HSE06 is 2.23 eV, and without phonons nothing is absorbed between the two.", "The transition across r²SCAN's least direct gap, at a point near k = (0, 0.78, 0), is forbidden or nearly so: its Kane energy 2|p|²/m is under 0.01 eV. The first transition at that point whose mean Kane energy is 1 eV or more lies 0.91 eV higher.", "Direct absorption that is under 1 per μm, but can still matter in a thick piece, begins at the least direct gap of 2.58 eV.", "Some polarisation reaches 1 per μm at 2.85 eV, and at 3.25 eV all of them do, a spread of 0.40 eV. By axis, it is first reached at 2.99 eV along a, 2.85 eV along b and 3.25 eV along c.", "Up to 10 eV, the mean ε₂, smoothed by 0.1 eV, has peaks of 2.2 at 3.8 eV, 8.1 at 5.0 eV and 7.7 at 7.2 eV.", "The mean index rises by 0.1197 from 656 to 486 nm, for an Abbe number of 12.4, which doesn't count, since the crystal absorbs at or near those wavelengths.", "Sunlight (AM1.5G) offers 10.2 mA/cm² above the band gap of 2.23 eV, of which a film 500 nm thick on a mirror, with no reflection at its front, absorbs 2.7 by direct transitions. With only the radiative loss of a perfect absorber with that gap, a film's efficiency would be 4.6%. With so indirect a gap a real film also absorbs with a phonon's help, as silicon does, and could be far more efficient.", "The remaining notes are on the crystal's structure and ground state.", "The crystal lies 15 meV per atom above another structure of this formula, one from the Materials Project in space group Pnma."]}, "run_times": {"this_property": ["HSE06 single point with band energies (14 atoms, 48 k-points, bands at 1 k-point): 26 s on 16 vCPUs (AMD EPYC).", "r²SCAN single point with independent-particle optics (14 atoms, 80 k-points, 40-point k-mesh for the optics, 148 bands, k·p interpolation between the k-points): 1.7 min on 4 vCPUs (AMD EPYC).", "r²SCAN single point with independent-particle optics (14 atoms, 80 k-points, 1 k-point for the optics, 55 empty bands): 26 s on 4 vCPUs (AMD EPYC).", "Together these used 15 vCPU-minutes."]}}